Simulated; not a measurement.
{"formula": "Na3PrY2Te6", "space_group": "C2/m", "property": "effective masses", "method": {"name": "r²SCAN+rVV10 without spin–orbit coupling or phonons, as the bare bands' conductivity masses, averaged over each edge's carriers at 300 K", "program": "Our DFT code and BoltzTraP2 26.3.1", "known_error": "We have no test with 4f electrons in the core, and in our tests against HSE06 with spin–orbit coupling, r²SCAN's mean masses were 8% off for the electrons of 12 semiconductors and 13% off for the holes of nine, which were mostly too light."}, "notes": ["A carrier's mass is the harmonic mean over directions.", "The distance to the next band is the least at one k-point, among the states within 0.1 eV of the edge.", "Spin–orbit coupling on its heavy atoms can change the masses markedly.", "Real 4f levels, which are left out, can lie within the gap, and then take the place of a band edge.", "Coordinates of k are in the reciprocal axes of the conventional cell.", "The remaining notes are on the crystal's structure and ground state.", "Pr is calculated as trivalent, with its 4f electrons held in the core, so their moment and levels are left out. Its PAW file is pslibrary's, regenerated with an added f projector that was set by agreement with VASP.", "The gap in r²SCAN+rVV10 is typically 20 to 30% too narrow, by our tests.", "With spin–orbit coupling a gap in r²SCAN+rVV10 is usually too narrow, so it needn't be nearer the real one than the gap without.", "The ground state's values with spin–orbit coupling are our DFT code's without it, plus the changes that VASP finds in r²SCAN, since our DFT code can't add it with our PAW files that hold 4f electrons in the core."], "caution": "Some of these results are doubtful; see the notes after them.", "structure": {"cell": {"a": 7.705, "b": 13.348, "c": 7.866, "beta": 109.07}, "sites": [["Na", "2a", 0, 0, 0], ["Na", "4g", 0, 0.3363, 0], ["Pr", "2d", 0, 0.5, 0.5], ["Y", "4h", 0, 0.167, 0.5], ["Te", "4i", 0.2371, 0, 0.7386], ["Te", "8j", 0.2509, 0.3289, 0.7388]], "relaxed_in": "r²SCAN+rVV10", "starting_structure": "a calculated one from the Alexandria database"}, "values": {"electron_mass_mₑ": 0.46, "electron_masses_by_direction_mₑ": {"along a": 0.41, "along b": 0.42, "normal to the ab plane": 0.61}, "electron_density_of_states_mass_mₑ": 1.3, "effective_density_of_conduction_states_at_300_K_per_cm3": 3.5e+19, "conduction_bottom_at": "zone-boundary point k = (0.5, 0.5, −0.5)", "distance_to_the_next_conduction_band_eV": 0.25, "hole_mass_mₑ": 0.57, "hole_masses_by_direction_mₑ": {"along a": 0.42, "along b": 0.42, "normal to the ab plane": 2.1}, "hole_density_of_states_mass_mₑ": 1.1, "effective_density_of_valence_states_at_300_K_per_cm3": 2.8e+19, "valence_top_at": "Γ", "distance_to_the_next_valence_band_eV": 0.0}, "ground_state": {"method": "r²SCAN+rVV10", "program": "our DFT code", "energy_above_hull_meV_per_atom": 3, "magnetic_order_without_4f_moments": "none"}, "notes_on_the_results": {"notes": ["Two bands meet at the valence top, to within 5 meV.", "HSE06 puts the conduction bottom at zone-boundary point k = (0, 1, 0), so the electrons' masses may differ from these.", "The remaining notes are on the crystal's structure and ground state.", "The ground state's band edges weren't searched for again with spin–orbit coupling, so its gap with that may be too wide."]}, "run_times": {"this_property": ["Our DFT code, r²SCAN+rVV10 single point with band energies, 6 runs (12 atoms, 3×3×3 k-mesh): from 10 s (bands at 46 k-points) to 27 s (bands at 278 k-points) on 16 vCPUs, summing to 1.8 min.", "BoltzTraP2, band interpolation and Boltzmann transport (12 atoms, 6 bands, 799 irreducible k-points): 34 s on 4 vCPUs (AMD EPYC).", "Together these used 32 vCPU-minutes."]}}